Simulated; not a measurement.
{"formula": "Sr2MnAsO6", "space_group": "I4/m", "property": "phonon spectrum", "method": {"name": "harmonic phonons by finite displacements in r²SCAN+U", "program": "The DFT code for the forces and phonopy 4.13 for the interpolation, with our own scripts for the force constants and sums", "known_error": "In our tests of r²SCAN on magnetic insulators, mostly with a U, the highest optical frequency at Γ, without any longitudinal shift, was typically 1% from the measured one and at worst 35% (17 crystals), and the entropy, which lacks the spins' part, up to 22% too low (4)."}, "notes": ["The force constants are from frozen waves at 4 distinct wavevectors, on a superlattice that is at least 10 Å across.", "The LO–TO splitting is from Born charges and ε∞ found by perturbation theory with PBEsol+U, on the crystal as relaxed in PBEsol+U, with a U of 3.9 eV on Mn, so the longitudinal modes and the highest frequency are less sure than the rest.", "The sums over the modes are given whether or not the crystal survives to each temperature, and leave out anharmonicity, thermal expansion and the spins' part.", "An instability between the calculated wavevectors could be missed, as could a weak one to a uniform strain.", "The Debye temperature is that of a Debye spectrum with the same mean frequency, and can lie far from the usual one, which rests on the sound waves.", "The dispersion's lines are in the reciprocal axes of the conventional cell, and run from Γ up to the wave that doubles the primitive cell. A point with * is interpolated, which is least sure for the lowest branches, and can make a real mode imaginary. At ζ = 0 the longitudinal modes have their shift for that direction.", "Wavevectors q are in the reciprocal axes of the conventional cell.", "The remaining notes are on the crystal's structure and ground state.", "In our tests on oxides, the gap in r²SCAN with a U missed measured ones by 0.5 eV on average, and was about as often too wide as too narrow.", "r²SCAN+U can choose the wrong magnetic order, or give one to a crystal that really has none."], "structure": {"cell": {"a": 5.341, "c": 8.052}, "sites": [["Sr", "4d", 0, 0.5, 0.25], ["Mn", "2a", 0, 0, 0], ["As", "2b", 0, 0, 0.5], ["O", "4e", 0, 0, 0.2766], ["O", "8h", 0.2251, 0.2824, 0]], "relaxed_in": "r²SCAN+U (U = 1.7 eV on Mn)", "starting_structure": "a calculated one from the Alexandria database"}, "values": {"has_imaginary_modes": false, "highest_frequency_cm-1": 757, "optical_frequencies_at_gamma_cm-1": [114, 114, 148, 156, 164, 164, 172, 172, 176, 208, 277, 277, 285, 309, 309, 368, 368, 388, 439, 439, 439, 443, 489, 606, 606, 632, 757], "frequencies_at_zone_boundary_cm-1": {"q = (1/2, 1/2, 0)": [97, 112, 120, 125, 125, 167, 178, 182, 182, 202, 215, 240, 276, 291, 298, 310, 317, 346, 349, 407, 407, 411, 456, 477, 487, 589, 595, 629, 678, 720], "q = (1/2, 0, 1/2)": [97, 99, 118, 126, 135, 137, 184, 187, 194, 201, 213, 222, 241, 270, 298, 305, 326, 334, 359, 394, 405, 421, 458, 483, 507, 535, 560, 606, 714, 752], "q = (0, 0, 1)": [112, 114, 119, 119, 128, 128, 157, 157, 176, 214, 239, 239, 242, 288, 288, 311, 319, 319, 394, 394, 404, 404, 423, 467, 471, 606, 606, 622, 633, 746]}, "dispersion_cm-1": {"(ζ, 0, 0)": {"ζ = 0": [0, 0, 0, 114, 114, 148, 156, 164, 164, 172, 175, 178, 208, 277, 285, 304, 309, 364, 368, 388, 439, 439, 439, 443, 481, 489, 606, 632, 705, 757], "ζ = 1/2*": [96, 99, 114, 128, 142, 145, 173, 187, 199, 203, 214, 231, 241, 286, 297, 303, 312, 332, 362, 392, 410, 425, 466, 468, 506, 523, 559, 630, 705, 752], "ζ = 1": [112, 114, 119, 119, 128, 128, 157, 157, 176, 214, 239, 239, 242, 288, 288, 311, 319, 319, 394, 394, 404, 404, 423, 467, 471, 606, 606, 622, 633, 746]}, "(ζ, ζ, 0)": {"ζ = 0": [0, 0, 0, 114, 114, 148, 156, 164, 164, 172, 175, 178, 208, 277, 285, 304, 309, 364, 368, 388, 439, 439, 439, 443, 481, 489, 606, 632, 705, 757], "ζ = 1/4*": [74, 99, 130, 136, 137, 142, 145, 176, 176, 179, 201, 226, 233, 281, 296, 312, 314, 335, 358, 390, 430, 431, 445, 459, 485, 531, 597, 630, 697, 748], "ζ = 1/2": [97, 112, 120, 125, 125, 167, 178, 182, 182, 202, 215, 240, 276, 291, 298, 310, 317, 346, 349, 407, 407, 411, 456, 477, 487, 589, 595, 629, 678, 720]}, "(0, 0, ζ)": {"ζ = 0": [0, 0, 0, 114, 114, 148, 156, 164, 164, 172, 172, 192, 277, 277, 285, 296, 309, 309, 368, 368, 439, 439, 439, 439, 443, 489, 606, 606, 679, 757], "ζ = 1/2*": [69, 69, 99, 130, 146, 146, 154, 158, 158, 189, 189, 202, 270, 285, 285, 298, 317, 317, 375, 375, 428, 428, 432, 453, 453, 547, 606, 606, 666, 755], "ζ = 1": [112, 114, 119, 119, 128, 128, 157, 157, 176, 214, 239, 239, 242, 288, 288, 311, 319, 319, 394, 394, 404, 404, 423, 467, 471, 606, 606, 622, 633, 746]}}, "density_of_states": {"bin_width_cm-1": 40, "percent_of_modes": [0, 1, 8, 11, 11, 10, 4, 10, 7, 5, 7, 7, 3, 3, 4, 4, 0, 3, 3]}, "mean_frequency_cm-1": 329, "mean_frequency_by_element_cm-1": {"Sr": 144, "Mn": 273, "As": 293, "O": 405}, "debye_temperature_of_the_mean_frequency_K": 630, "widest_gap_cm-1": 6, "branch_groups": [{"branches": 29, "range_cm-1": [0, 714], "kinetic_energy_percent": {"O": 59, "Sr": 21, "As": 10, "Mn": 10}}, {"branches": 1, "range_cm-1": [720, 757], "kinetic_energy_percent": {"O": 97}}], "zero_point_energy_meV_per_atom": 61.1, "vibrational_free_energy_meV_per_atom": {"50 K": 61, "100 K": 60, "200 K": 50, "298 K": 33, "600 K": -57, "1000 K": -233}, "vibrational_entropy_J_per_K_mol_atoms": {"50 K": 1.0, "100 K": 4.8, "200 K": 13.3, "298 K": 20.5, "600 K": 35.8, "1000 K": 48.0}, "isochoric_heat_capacity_J_per_K_mol_atoms": {"50 K": 2.8, "100 K": 8.5, "200 K": 16.1, "298 K": 19.8, "600 K": 23.4, "1000 K": 24.4}, "isochoric_specific_heat_at_298_K_J_per_g_K": 0.494, "mean_on_site_force_constant_N_per_m": {"Sr": 124, "Mn": 285, "As": 463, "O": 183}, "rms_displacement_along_one_axis_at_298_K_Å": {"Sr": 0.075, "Mn": 0.061, "As": 0.053, "O": 0.083}, "rms_displacement_along_one_axis_at_0_K_Å": {"Sr": 0.039, "Mn": 0.037, "As": 0.031, "O": 0.057}, "rms_displacement_by_axis_at_298_K_Å": {"Sr": {"c": 0.08, "perpendicular to c": 0.072}, "Mn": {"c": 0.074, "perpendicular to c": 0.053}, "As": {"c": 0.052, "perpendicular to c": 0.054}, "O": {"c": 0.089, "perpendicular to c": 0.08}}}, "ground_state": {"method": "r²SCAN+U", "program": "dft", "energy_above_hull_meV_per_atom": 99, "magnetic_order": "ferromagnetic"}, "notes_on_the_results": {"notes": ["The optical frequencies at Γ are without the shift of the longitudinal modes, which takes none above the highest.", "The zone's boundary is listed only where a wave doubles the cell. The softest mode there has 62% of its kinetic energy on Sr and 38% on O, and moves the atoms mostly along c. O moves furthest.", "The forces are those of its calculated ferromagnetic order at 0 K.", "The remaining notes are on the crystal's structure and ground state.", "The gap depends on the magnetic order: on the k-points of the final runs in r²SCAN+U, an order with opposed spins at +11.3 meV per Mn has a gap about 0.5 eV wider than the given order's."]}, "run_times": {"this_property": ["r²SCAN+U single point, 47 runs (spin-polarised): from 12 s (10 atoms, 8×8×8 k-mesh) to 2.2 min (20 atoms, 256 k-points) on 16 vCPUs (Intel Xeon), summing to 63 min.", "PBEsol+U single point, 6 runs (10 atoms, spin-polarised): from 6 s (4×4×4 k-mesh, light settings) to 19 s (8×8×8 k-mesh) on 4 vCPUs (Intel Xeon), summing to 67 s.", "PBEsol+U search for the lowest filling of the orbitals, 2 runs (10 atoms, 3×3×3 k-mesh, spin-polarised, light settings): 4 to 5 s each on 4 vCPUs (Intel Xeon).", "PBEsol+U relaxation (10 atoms, 6×6×6 k-mesh, spin-polarised, 6 steps): 10 s on 16 vCPUs (Intel Xeon).", "PBEsol+U single point with band energies (10 atoms, 300 k-points, bands at 150 k-points, spin-polarised): 10 s on 16 vCPUs (Intel Xeon).", "PBEsol+U single point with band energies, 2 runs (10 atoms, 300 k-points, spin-polarised): 16 s (bands at 23 k-points) and 16 s (bands at 15 k-points) on 4 vCPUs (Intel Xeon).", "PBEsol+U DFPT permittivity and Born charges with their ground state (10 atoms, 6×6×6 k-mesh, further k-points of its own for the field's response, spin-polarised): 23 s on 16 vCPUs (Intel Xeon).", "phonopy, phonon spectrum and thermal properties from given force constants (10 atoms): 4 s on 4 vCPUs (AMD EPYC).", "phonopy, phonon density of states from given force constants (10 atoms): 3 s on 4 vCPUs (AMD EPYC).", "phonopy, phonon dispersion from given force constants (10 atoms): 1 s on 4 vCPUs (AMD EPYC).", "Together these used 17 vCPU-hours."]}}